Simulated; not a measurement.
{"formula": "C14H14N2O", "space_group": "P-1", "property": "spin–orbit splittings at the band edges", "method": {"name": "r²SCAN with spin–orbit coupling", "program": "dft", "known_error": "In our tests on 11 semiconductors with no atom heavier than tellurium, r²SCAN's split-off energies were typically 5% under the measured ones (in Carrier and Wei, arXiv:cond-mat/0403409), while its gaps are usually too narrow, and its spin splittings have had only one test against measurement (Sakano et al., arXiv:1205.3005)."}, "notes": ["The bands, and so the gap, were made self-consistent with spin–orbit coupling, with no atom moved.", "The crystal has an inversion, which with time reversal keeps every level twofold, so no band's spins are split.", "Coordinates of k are in the reciprocal axes of the conventional cell.", "The remaining notes are on the crystal's structure and ground state.", "In a crystal of molecules, the gap in r²SCAN+rVV10 was typically 35 to 45% narrower than by G₀W₀ in our tests."], "structure": {"cell": {"a": 7.014, "b": 7.7, "c": 11.883, "alpha": 97.85, "beta": 102.45, "gamma": 115.84}, "sites": [["C", "2i", 0.1137, 0.3644, 0.4072], ["C", "2i", 0.1313, 0.7956, 0.6557], ["C", "2i", 0.1865, 0.8308, 0.7885], ["C", "2i", 0.1943, 0.9939, 0.8577], ["C", "2i", 0.2195, 0.6904, 0.8433], ["C", "2i", 0.2201, 0.525, 0.7763], ["C", "2i", 0.229, 0.0276, 0.982], ["C", "2i", 0.2513, 0.7115, 0.9666], ["C", "2i", 0.274, 0.8963, 0.1523], ["C", "2i", 0.2809, 0.3021, 0.3787], ["C", "2i", 0.2807, 0.5742, 0.0257], ["C", "2i", 0.2944, 0.1443, 0.4401], ["C", "2i", 0.3, 0.7631, 0.2095], ["C", "2i", 0.3046, 0.5982, 0.1449], ["H", "2i", 0.1408, 0.396, 0.5036], ["H", "2i", 0.1406, 0.5029, 0.3819], ["H", "2i", 0.1391, 0.0021, 0.4069], ["H", "2i", 0.1631, 0.9359, 0.6323], ["H", "2i", 0.1747, 0.1057, 0.8176], ["H", "2i", 0.2385, 0.7447, 0.6241], ["H", "2i", 0.2372, 0.248, 0.2818], ["H", "2i", 0.2702, 1.0278, 0.1938], ["H", "2i", 0.2814, 0.4469, 0.9748], ["H", "2i", 0.3161, 0.7864, 0.3037], ["H", "2i", 0.327, 0.4904, 0.1879], ["H", "2i", 0.3286, 0.1958, 0.5363], ["H", "2i", 0.4276, 0.1143, 0.4265], ["H", "2i", 0.4453, 0.434, 0.4058], ["O", "2i", 0.2421, 0.1708, 0.0497], ["N", "2i", 0.2181, 0.3876, 0.7205], ["N", "2i", 0.2515, 0.8733, 0.0331]], "relaxed_in": "r²SCAN+rVV10", "starting_structure": "a measured one from the Crystallography Open Database"}, "values": {"r²SCAN_gap_without_the_coupling_eV": 2.22, "r²SCAN_gap_with_the_coupling_eV": 2.22, "valence_top_at": "zone-boundary point k = (0.5, 0, 0)", "conduction_bottom_at": "near k = (−0.42, 0.25, 0.25)", "valence_spin_splitting_meV": 0, "valence_spin_splitting_coefficient_α_eV_Å": 0, "conduction_spin_splitting_meV": 0, "conduction_spin_splitting_coefficient_α_eV_Å": 0}, "ground_state": {"method": "r²SCAN+rVV10", "program": "dft", "energy_above_hull_meV_per_atom": 175, "magnetic_order": "none"}, "notes_on_the_results": {"notes": ["Without the coupling, neither edge is a threefold level that lies clear of the other bands, so no split-off energy is given."]}, "run_times": {"this_property": ["r²SCAN single point, 2 runs (62 atoms): 11 s (18 k-points) and 14 s (90 k-points) on 16 vCPUs.", "r²SCAN single point with band energies, 2 runs (62 atoms, 18 k-points): 8 s (bands at 31 k-points) and 30 s (bands at 88 k-points) on 16 vCPUs.", "r²SCAN+SOC single point with band energies (62 atoms, 18 k-points, with a search for the band edges over many further k-points): 32 s on 16 vCPUs (Intel Xeon).", "Together these used 25 vCPU-minutes."]}}